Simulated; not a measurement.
{"formula": "InN", "space_group": "P6_3mc", "property": "the elastic constants, and the bulk, shear and Young's moduli", "method": {"name": "small strains, starting from the crystal as relaxed in vdW-DF-cx", "program": "VASP 6.6.1", "run_in": "vdW-DF-cx", "as_run": ["VASP strained the relaxed crystal, in vdW-DF-cx."], "in_general": "The cell is strained slightly along each independent direction, its atoms are relaxed, and the elastic constants are read from the stresses, in the ground state's own method and magnetic order. The moduli are Hill's means for a dense polycrystal at 0 K. They say how a perfect crystal gives at first, and nothing of when it yields or breaks. Our DFT code, VASP or ABINIT gives the forces and stresses, and our own scripts fit the constants to them. Outside our DFT code they also relax the atoms, and they correct VASP's stress for its cutoff."}, "notes": ["VASP strained the relaxed crystal, in vdW-DF-cx."], "values": {"bulk_modulus_in_GPa": 133, "shear_modulus_in_GPa": 52, "Young's_modulus_in_GPa": 138}, "structure": {"cell": {"a": 3.544, "c": 5.73}, "sites": [["In", "2b", "1/3", "2/3", 0], ["N", "2b", "1/3", "2/3", 0.3786]], "relaxed_in": "vdW-DF-cx", "starting_structure": "a measured one from the Crystallography Open Database"}, "notes_on_the_results": {"notes": ["Elastic constants in GPa (atoms relaxed under strains of about 2%, x along a and y in the plane of a and b): C₁₁ = 209, C₁₂ = 105, C₁₃ = 87.4, C₃₃ = 216, C₄₄ = 45.7.", "A polycrystal, by Hill's mean: bulk modulus 133 GPa, shear modulus 51.8 GPa, Young's modulus 138 GPa, Poisson's ratio 0.33."]}, "run_times": {"this_calculation": ["The learned potential PET-OMat, finite-difference Hessian to precondition DFT's relaxation, 4 runs (4 atoms): 8 to 9 s each on 4 vCPUs (AMD EPYC), summing to 35 s.", "VASP, vdW-DF-cx relaxation in a fixed cell for the elastic constants, 4 runs (4 atoms, 5,733 k-points, 3 steps): 2.0 to 8.8 min each on 16 vCPUs (AMD EPYC), summing to 22 min.", "Together these used 5.9 vCPU-hours."]}}